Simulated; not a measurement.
{"formula": "Mg2NiO3", "space_group": "P-3m1", "property": "band gap and magnetic moments under pressure", "method": {"name": "r²SCAN+U (U = 2.4 eV on Ni), from cells of slightly less and more volume with the shape and atoms relaxed, at 0 K", "program": "dft", "known_error": "In our tests of r²SCAN on nine mostly stiff crystals without moments, the gap's dE/d ln V was on average 1.0 eV from the measured one and its dE/dP 7 meV per GPa, though a soft crystal's error per GPa can be many times that, and those tests say nothing of a magnet's slopes."}, "notes": ["The remaining notes are on the crystal's structure and ground state.", "In our tests on oxides of divalent Mn or Ni, the gap in r²SCAN with a U was mostly too narrow, by up to 1.8 eV.", "r²SCAN+U can choose the wrong magnetic order, or give one to a crystal that really has none."], "caution": "Some of these results are doubtful; see the notes after them.", "values": {"gap_slope_with_pressure_meV_per_GPa": 7.8, "gap_slope_with_log_volume_eV": -1.41, "least_direct_gap_slope_with_log_volume_eV": null, "log_moment_slope_with_log_volume": -0.01, "hydrostatic_bulk_modulus_GPa": 181}, "structure": {"cell": {"a": 2.975, "c": 7.231}, "sites": [["Mg", "2d", "1/3", "2/3", 0.3321], ["Ni", "1a", 0, 0, 0], ["O", "1b", 0, 0, 0.5], ["O", "2d", "1/3", "2/3", 0.8319]], "relaxed_in": "r²SCAN+U (U = 2.4 eV on Ni)", "starting_structure": "a calculated one from the Open Quantum Materials Database"}, "ground_state": {"method": "r²SCAN+U", "program": "dft", "energy_above_hull_meV_per_atom": 12, "band_gap_eV": 3.87, "magnetic_order": "ferromagnetic", "kind_of_order_is_decided_in_this_method": false}, "notes_on_the_results": {"notes": ["With 2% less and more volume (steps of 0.02 in ln V), and the shape and atoms relaxed, in the same magnetic order, the pressure changes by +3.78 and −3.47 GPa, which is a bulk modulus of 181 GPa. Each 1% of volume changes a by 0.33% and c by 0.33%.", "The r²SCAN+U gap changes by +27 meV when squeezed and by −29 meV when stretched, so dE/d ln V is −1.41 eV and dE/dP is 7.8 meV per GPa.", "The least direct gap changes by +35 meV when squeezed and by −93 meV when stretched. Those make no single slope. The squeezed side alone gives a dE/d ln V of −1.77 eV and the stretched side −4.67, and neither counts as a result.", "The integral of the spin density's size, which is 0.34 μB per atom, changes by +0.01% when squeezed and by −0.01% when stretched, so d ln m/d ln V is −0.01. The net moment doesn't change.", "The remaining notes are on the crystal's structure and ground state.", "Another structure of this formula, one from OQMD in space group Immm, lies 9 meV per atom below the crystal.", "The magnetic order is undecided, since the lowest states are too close to rank with confidence.", "The gap depends on the order: in r²SCAN+U and on the same k-points, another state, with opposed spins and no net moment, has a gap that is 0.08 eV wider."]}, "run_times": {"this_property": ["r²SCAN+U relaxation in a fixed cell, 5 runs (6 atoms, 735 k-points, spin-polarised): from 6 s (1 step) to 9 s (3 steps) on 16 vCPUs (AMD EPYC), summing to 35 s.", "r²SCAN+U single point with band energies, 3 runs (6 atoms, 735 k-points, bands at 62 k-points, spin-polarised): 16 to 17 s each on 4 vCPUs (AMD EPYC), summing to 50 s.", "Together these used 13 vCPU-minutes."]}}